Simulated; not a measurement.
{"formula": "Sr2Pt6AlP", "space_group": "R-3m", "property": "orbital make-up of the electronic states", "method": {"name": "r²SCAN, with Löwdin's projections of the states", "program": "our DFT code", "known_error": "In our tests on 61 crystals, our DFT code and VASP agreed within 0.05 eV on a centre and 1 point on a share nine times in ten, but another choice of orbitals often changes a share by 10 to 60% of itself, and typically moves a centre by 0.1 eV, or by 0.3 for an early metal's d and 0.7 for a metal's p."}, "notes": ["Our DFT code projects the states on free atoms' orbitals, made orthogonal by Löwdin's method, and our own script averages over energy, so counts and shares are approximate.", "A shell's centre is the mean energy of the middle 80% of its filled states, over all its element's atoms, and its marks are the means around their 10% and 90% points. Its count includes its share of the bonds, so a formally empty shell has one too.", "Energies are from the Fermi level, and states are counted down to −12 eV, or −17 for Al 3p and P 3p. A shell may have gaps between its marks, so its centre is a mean and needn't be a level. Weight in a distant band can pull a mark far out, and the centre too.", "Densities of states are of both spins, and are converged to about 5%, except beside narrow peaks and in dips. Those at the Fermi level are averaged over about 0.1 eV, so beside a steep edge they take in its tail.", "The rest of the states lies in shells that aren't named, such as most elements' outer s, or in no orbital, as between the atoms. Most metals' empty p shells aren't projected on, so their neighbours' counts and shares take in part of that weight.", "The empty d shell of Sr is projected on for the shares, and not for the counts.", "The d shell of Sr is wide enough to take in part of the neighbours' states, so its weight at the Fermi level can be too high.", "These states are calculated without spin–orbit coupling, which would split Pt 5d."], "structure": {"cell": {"a": 6.476, "c": 16.799}, "sites": [["Sr", "6c", 0, 0, 0.2877], ["Pt", "18h", 0.139, 0.861, 0.1159], ["Al", "3a", 0, 0, 0], ["P", "3b", 0, 0, 0.5]], "relaxed_in": "r²SCAN", "starting_structure": "a calculated one from the Alexandria database"}, "values": {"filled_shells": {"Pt 5d": {"electrons_per_atom": 9.1, "centre_eV": -3.18, "lower_mark_eV": -5.3, "upper_mark_eV": -1.4}, "Al 3p": {"electrons_per_atom": 2.4, "centre_eV": -3.36, "lower_mark_eV": -6.2, "upper_mark_eV": -1.0}, "P 3p": {"electrons_per_atom": 3.7, "centre_eV": -5.27, "lower_mark_eV": -8.1, "upper_mark_eV": -1.0}}, "states_at_the_fermi_level_per_eV_per_atom": 0.35, "mean_states_per_eV_per_atom_in_ranges_from_the_fermi_level": {"−1.5 to 0 eV": 0.58, "−0.3 to 0 eV": 0.57, "0 to 0.3 eV": 0.22, "0 to 1.5 eV": 0.34}, "shares_at_the_fermi_level_percent": {"Pt 5d": 62, "Sr 4d": 9, "P 3p": 5, "Al 3p": 4, "the rest": 20}, "states_at_the_fermi_level_per_eV_per_atom_of_its_element": {"Sr 4d": 0.17, "Pt 5d": 0.36, "Al 3p": 0.14, "P 3p": 0.19}}, "ground_state": {"method": "r²SCAN", "program": "our DFT code", "energy_above_hull_meV_per_atom": 77, "magnetic_order": "none"}, "notes_on_the_results": {"notes": ["Within 1.5 eV of the Fermi level the density of states, per eV and atom and averaged over about 0.1 eV, is highest (1.38) at the lower end of that range. Within 1.5 eV of the Fermi level it is lowest (0.14) at −0.50 eV."]}, "run_times": {"this_property": ["Our DFT code, r²SCAN single point with density of states, 2 runs (10 atoms, 7×7×7 k-mesh, 13×13×13 k-mesh for the density of states): 17 to 20 s each on 16 vCPUs (AMD EPYC).", "Of these, the runs added for the analysis of the shells (methods run: r²SCAN) used 5.3 vCPU-minutes.", "Of these, the runs added for the analysis of the Fermi level (methods run: r²SCAN) used 4.5 vCPU-minutes.", "A calculation may also rest on runs that weren't added for it."]}}